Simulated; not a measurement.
{"formula": "CsRb2VCl6", "space_group": "P2_1/m", "property": "altermagnetism and spin splitting", "method": {"name": "r²SCAN+U+rVV10 (U = 1 eV on V)", "program": "dft", "known_error": "Its classing of a given order agreed with a second analysis for all 137 antiferromagnets in our tests, so it is as sure as the calculated order and structure."}, "notes": ["These values belong to the calculated collinear order, which may well not be the real one, and another order would have others.", "The remaining notes are on the crystal's structure and ground state.", "In our tests on five chlorides and bromides, the gap in r²SCAN with a U was up to 1.5 eV too narrow.", "r²SCAN+U+rVV10 can choose the wrong magnetic order, or give one to a crystal that really has none.", "With a U, an order of the d orbitals can distort a crystal far more than it really does."], "caution": "The crystal's structure or ground state is in some doubt; see the notes after the results.", "values": {"is_altermagnet": false, "largest_spin_moment_within_a_sphere_μB": 1.74}, "structure": {"cell": {"a": 9.075, "b": 7.066, "c": 10.812, "beta": 90.61}, "sites": [["Cs", "2e", 0.1662, 0.25, 0.2473], ["Rb", "2e", 0.6606, 0.25, 0.0421], ["Rb", "2e", 0.6634, 0.25, 0.4608], ["V", "2e", 0.3238, 0.25, 0.7479], ["Cl", "2e", 0.3172, 0.25, 0.97], ["Cl", "2e", 0.3199, 0.25, 0.5265], ["Cl", "4f", 0.1435, 0.0058, 0.7476], ["Cl", "4f", 0.4818, 0.5171, 0.2499]], "relaxed_in": "r²SCAN+U+rVV10 (U = 1 eV on V)", "starting_structure": "a calculated one from the Alexandria database"}, "ground_state": {"method": "r²SCAN+U+rVV10", "program": "dft", "energy_above_hull_meV_per_atom": 58, "magnetic_order": "antiferromagnetic", "kind_of_order_is_decided_in_this_method": false}, "notes_on_the_results": {"notes": ["In the calculated order, spins are parallel out to 7.07 Å, and opposed in all of the V–V pairs at 7.20 Å and in all at 7.21 Å. The real crystal's pattern can be another.", "It isn't an altermagnet, since an inversion takes one spin's atoms to the other's, which makes the two spins' bands the same at every k-point. None of the orders that were searched is one.", "The remaining notes are on the crystal's structure and ground state.", "The crystal's relaxation began in space group Pmmn with 20 atoms in the primitive cell, and didn't keep that symmetry.", "The magnetic order is undecided, since the lowest states are too close to rank with confidence. The spins lie 7.1 Å or more apart and hardly couple, so they would be paramagnetic at all but the lowest temperatures."]}}